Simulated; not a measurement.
{"formula": "Gd2FeSbO7", "space_group": "Imma", "property": "magnetic ground state among collinear orders", "method": {"name": "r²SCAN+U (U = 2.5 eV on Fe)", "program": "dft", "known_error": "On oxides and halides with a U in our tests, it told rightly whether a magnet has a net moment or is an antiferromagnet in 158 of 184, missed measured ordered moments by 0.3 μB on average, and gave an order to 10 of 11 that really have none. Its competing phases and elements may have used any of our builds. Put on one zero, their energies agreed within 0.13 meV per atom in nine of ten, but about one magnetic run in fifty ended in another state."}, "notes": ["The moments are spins alone, and a site's is that within a sphere whose radius is about 0.4 of its atom's shortest bond.", "A label such as Gd1 counts that element's sites, in the structure's order.", "The values with spin–orbit coupling rest on a further run, with no atom moved and the spins started along c. All the others leave it out.", "In our tests on oxides, the gap in r²SCAN with a U missed measured ones by 0.5 eV on average, and was about as often too wide as too narrow."], "caution": "Some of these results are doubtful; see the notes after them.", "values": {"magnetic_order": "antiferromagnetic", "kind_of_order_is_decided_in_this_method": false, "net_moment_μB_per_formula_unit": 0.0, "site_moments_μB": {"Gd1": [6.85, -6.85], "Gd2": [6.83, -6.83], "Fe": [4.02, -4.02], "O4": [0.06, -0.06]}, "with_spin_orbit": {"sizes_of_spin_moments_μB": {"Gd": 6.81, "Fe": 4.02}}, "without_it_on_the_same_k_points": {"sizes_of_spin_moments_μB": {"Gd": 6.84, "Fe": 4.02}}, "list_of_orders": [{"order": "the ground state's order (spins opposed in all of the Fe–Fe pairs at 3.63 Å, all of the Gd2–Gd2 pairs at 3.63 Å, all of the Gd1–Gd1 pairs at 3.68 Å and none of the Fe–Gd2 pairs at 3.68 Å)", "energy_meV_per_magnetic_atom": -19.5}, {"order": "spins opposed in all of the Fe–Fe pairs at 3.63 Å, all of the Gd2–Gd2 pairs at 3.63 Å, none of the Gd1–Gd1 pairs at 3.68 Å and none of the Fe–Gd2 pairs at 3.68 Å", "energy_meV_per_magnetic_atom": -19.0}, {"order": "spins opposed in all of the Fe–Fe pairs at 3.63 Å, none of the Gd2–Gd2 pairs at 3.63 Å, none of the Gd1–Gd1 pairs at 3.68 Å and half of the Fe–Gd2 pairs at 3.68 Å", "energy_meV_per_magnetic_atom": -18.9}, {"order": "parallel spins", "energy_meV_per_magnetic_atom": 0}, {"order": "Fe opposed to Gd (spins opposed in none of the Fe–Fe pairs at 3.63 Å, none of the Gd2–Gd2 pairs at 3.63 Å, none of the Gd1–Gd1 pairs at 3.68 Å and all of the Fe–Gd2 pairs at 3.68 Å)", "energy_meV_per_magnetic_atom": 3.0}]}, "structure": {"cell": {"a": 7.253, "b": 7.364, "c": 10.297}, "sites": [["Gd", "4a", 0, 0, 0], ["Gd", "4c", 0.25, 0.25, 0.25], ["Fe", "4d", 0.25, 0.25, 0.75], ["Sb", "4b", 0, 0, 0.5], ["O", "4e", 0, 0.25, 0.1265], ["O", "4e", 0, 0.25, 0.4234], ["O", "4e", 0, 0.25, 0.8356], ["O", "16j", 0.2016, 0.0374, 0.6253]], "relaxed_in": "r²SCAN+U (U = 2.5 eV on Fe)", "starting_structure": "a calculated one from the Materials Project"}, "ground_state": {"method": "r²SCAN+U", "program": "dft", "energy_above_hull_meV_per_atom": 0}, "notes_on_the_results": {"notes": ["By their coarse meshes of k-points, the list's energies can be several meV off.", "The magnetic order is undecided, since the lowest states are too close to rank with confidence. One of them has a net moment of 7.0 μB per formula unit, and the values are for another. Fe spins are opposed in all of the Fe–Fe pairs at 3.63 Å. Gd spins are opposed in all of the Gd2–Gd2 pairs at 3.63 Å and in half of the Gd1–Gd2 pairs at 3.65 Å.", "This is the lowest state found from 28 collinear starts. The list's distances and energies, per Gd or Fe atom, are from rougher runs with fewer k-points, on the structure relaxed from parallel spins. With the two compared states relaxed and with the full k-points, this state lies 21 meV per Gd or Fe atom below parallel spins. The list leaves out further states, from −18.4 up."]}}